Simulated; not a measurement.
{"formula": "Ba3U4O12", "space_group": "C2/m", "property": "effective masses", "method": {"name": "r²SCAN+U without spin–orbit coupling or phonons, as the bare bands' conductivity masses, averaged over each edge's carriers at 300 K", "program": "The DFT code and BoltzTraP2 26.3.1"}, "notes": ["A carrier's mass is the harmonic mean over directions.", "The distance to the next band is the least at one k-point, among the states within 0.1 eV of the edge.", "The moments are held in their order, which a real crystal may have lost at 300 K. Another order, even of nearly the same energy, can halve or double a heavy mass.", "Values are capped at 50 mₑ. A heavier mass is only rough, and the interpolation's noise can make it far too light.", "These masses can depend strongly on the U, and with the same U two codes differed by a quarter in one of our tests. Real carriers in such a crystal may hop as small polarons, which are left out.", "In reality an actinide's 5f bands are much changed by spin–orbit coupling and by correlation, which are left out, so the figures for any edge that is made of them are only a rough guide.", "The remaining notes are on the crystal's structure and ground state.", "The ground state's moments on uranium are the spins alone, without the orbital moments that spin–orbit coupling brings. The real moments on uranium, and their order, may be quite different, or they may vanish.", "In our tests on UO₂, CeO₂ and CeF₃, the gap in r²SCAN+U was about 1 to 3 eV too narrow (against the measured gaps in Chen and Kaltsoyannis, J. Phys. Chem. C 126, 11426, 2022; Lukens et al., Chemical Science, 2023; and Itoh et al., Journal of Luminescence, 2009).", "With spin–orbit coupling a gap in r²SCAN+U is usually too narrow, so it needn't be nearer the real one than the gap without.", "r²SCAN+U can choose the wrong magnetic order, or give one to a crystal that really has none.", "With a U, an order of the f orbitals can distort a crystal far more than it really does."], "caution": "Some of these results are doubtful; see the notes after them.", "values": {"electron_mass_mₑ": 4.9, "electron_masses_by_direction_mₑ": {"along b": 2.3, "at 5° from a": 8.9, "at 5° from the normal to the ab plane": 19}, "electron_density_of_states_mass_mₑ": 5.3, "effective_density_of_conduction_states_at_300_K_per_cm3": 3e+20, "distance_to_the_next_conduction_band_of_its_spin_eV": 0.0, "hole_mass_mₑ": 28, "hole_masses_by_direction_mₑ": {"at 3° from the normal to the ab plane": 14, "at 3° from a": 38, "along b": "over 50"}, "hole_density_of_states_mass_mₑ": 12, "effective_density_of_valence_states_at_300_K_per_cm3": 1e+21, "distance_to_the_next_valence_band_of_its_spin_eV": 0.0}, "structure": {"cell": {"a": 12.293, "b": 8.741, "c": 8.76, "beta": 134.49}, "sites": [["Ba", "2a", 0, 0, 0], ["Ba", "2b", 0, 0.5, 0], ["Ba", "2c", 0, 0, 0.5], ["U", "4e", 0.25, 0.25, 0], ["U", "4f", 0.25, 0.25, 0.5], ["O", "4i", 0.2586, 0, 0.5415], ["O", "4i", 0.268, 0, 0.9891], ["O", "8j", 0.009, 0.2146, 0.7467], ["O", "8j", 0.2154, 0.2388, 0.2087]], "relaxed_in": "r²SCAN+U (U = 1 eV on uranium)", "starting_structure": "a calculated one from the Alexandria database"}, "ground_state": {"method": "r²SCAN+U", "program": "dft", "energy_above_hull_meV_per_atom": 46, "magnetic_order": "antiferromagnetic"}, "notes_on_the_results": {"notes": ["Holes: 14.2 mₑ at 3° from the normal to the ab plane, 37.6 at 3° from a and 96 along b, with a harmonic mean of 27.9. Their density-of-states mass, with all bands and valleys, is 11.8 mₑ. At the edge's own wavevector, the next band of its spin lies 0.08 eV lower. Among the states within 0.1 eV of the edge, that vertical distance falls to zero.", "The gap of these bands, 1.26 eV, is well under HSE06's, 2.32, so their edges may be other states than the real ones, or have other shapes.", "The magnetic cell is twice as large as the crystal's primitive cell. That folds the bands, so the next band can be the same one, brought from another wavevector.", "The remaining notes are on the crystal's structure and ground state.", "The crystal's relaxation began in space group Im-3 with 19 atoms in the primitive cell, and didn't keep that symmetry.", "The ground state's band edges weren't searched for again with spin–orbit coupling, so its gap with that may be too wide."], "on_the_method": {"known_error": "We have no test on magnets or on bands as narrow as its electrons' and holes', whose masses depend strongly on the functional and the U, and whose real carriers often hop as small polarons."}}, "run_times": {"this_property": ["r²SCAN+U single point with band energies, 4 runs (38 atoms, 54 k-points, spin-polarised): from 84 s (bands at 32 k-points) to 11 min (bands at 320 k-points) on 16 vCPUs, summing to 29 min.", "BoltzTraP2, band interpolation and Boltzmann transport (38 atoms, 40 bands, 204 irreducible k-points): 5 s on 4 vCPUs (AMD EPYC).", "Together these used 7.8 vCPU-hours."]}}